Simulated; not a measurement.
{"formula": "Sr2C3", "space_group": "Fdd2", "property": "Seebeck coefficient against doping and temperature", "of": {"carriers": "electrons"}, "method": {"name": "Boltzmann equation at a constant relaxation time, on r²SCAN's bands with spin–orbit coupling", "program": "The DFT code and BoltzTraP2 26.3.1", "known_error": "In our only tests with gaps over 1 eV in r²SCAN, on three oxides and TiCoSb, whose gaps reach 2.2 eV, it fell short of all 14 measured coefficients, typically by a third."}, "notes": ["BoltzTraP2 interpolated the bands from 262 k-points that symmetry leaves distinct, and misses further points near the edges by about 1 meV.", "Each mass is that of one parabolic band with as many electrons and the same conductivity or Seebeck coefficient.", "The values without an axis are for grains of all orientations side by side.", "While one sign of carrier conducts, the coefficient depends on how the relaxation time changes with energy, and not on its length. The second set of values has scattering in proportion to the density of states, which in doped crystals missed measurements by more, nearly always falling short, and sometimes had the wrong sign.", "The highest power factor is sought among the dopings of 10¹⁷ to 10²¹ per cm³ that give the coefficient the carriers' own sign, and leave the Fermi level within 0.5 eV of the gap.", "Doping only moves the Fermi level in the static crystal's bands, which is crude at 10²¹ per cm³. Phonon drag and polarons are left out, and whether the crystal can be so doped or so heated isn't calculated.", "The remaining notes are on the crystal's structure and ground state.", "The gap in r²SCAN is typically 20 to 30% too narrow, by our tests."], "caution": "Some of these results are doubtful; see the notes after them.", "values": {"net_doping_per_cm3": [1e+18, 1e+19, 1e+20, 1e+21], "seebeck_coefficient_microvolt_per_K": {"300 K": [-644, -446, -253, -82], "600 K": [-718, -520, -322, -130], "900 K": [-739, -557, -359, -163]}, "seebeck_coefficient_with_scattering_by_density_of_states_microvolt_per_K": {"300 K": [-590, -393, -208, -87], "600 K": [-699, -501, -307, -131], "900 K": [-724, -546, -349, -157]}, "seebeck_coefficient_by_axis_microvolt_per_K": {"a": {"300 K": [-686, -488, -291, -93], "600 K": [-742, -544, -345, -143], "900 K": [-765, -577, -379, -180]}, "b": {"300 K": [-622, -425, -232, -65], "600 K": [-695, -497, -299, -110], "900 K": [-722, -531, -333, -137]}, "c": {"300 K": [-641, -443, -250, -83], "600 K": [-718, -520, -323, -131], "900 K": [-731, -557, -360, -164]}}, "conductivity_over_relaxation_time_1e18_per_ohm_m_s": {"300 K": [0.02, 0.2, 2.0, 19], "600 K": [0.019, 0.19, 1.9, 18], "900 K": [0.019, 0.19, 1.9, 18]}, "conductivity_over_relaxation_time_by_axis_1e18_per_ohm_m_s": {"a": {"300 K": [0.013, 0.13, 1.3, 17], "600 K": [0.016, 0.16, 1.6, 17], "900 K": [0.017, 0.17, 1.7, 18]}, "b": {"300 K": [0.02, 0.2, 1.9, 14], "600 K": [0.016, 0.16, 1.5, 13], "900 K": [0.014, 0.14, 1.3, 12]}, "c": {"300 K": [0.028, 0.28, 2.7, 26], "600 K": [0.026, 0.26, 2.6, 25], "900 K": [0.026, 0.25, 2.5, 25]}}, "undoped_seebeck_coefficient_microvolt_per_K": {"900 K": -92}, "undoped_seebeck_coefficient_with_scattering_by_density_of_states_microvolt_per_K": {"900 K": 6}, "undoped_seebeck_coefficient_by_axis_microvolt_per_K": {"a": {"900 K": -306}, "b": {"900 K": -465}, "c": {"900 K": 118}}, "undoped_conductivity_over_relaxation_time_1e18_per_ohm_m_s": {"900 K": 0.0035}, "undoped_conductivity_over_relaxation_time_by_axis_1e18_per_ohm_m_s": {"a": {"900 K": 0.0026}, "b": {"900 K": 0.0019}, "c": {"900 K": 0.0059}}, "undoped_carriers_of_each_sign_per_cm3": {"900 K": 1e+17}, "fermi_level_above_the_conduction_band_bottom_eV": {"300 K": [-0.13, -0.07, 0.0, 0.1], "600 K": [-0.31, -0.19, -0.07, 0.09], "900 K": [-0.51, -0.33, -0.15, 0.07]}, "conductivity_mass_in_electron_masses": {"300 K": [1.4, 1.4, 1.4, 1.5], "600 K": [1.5, 1.5, 1.5, 1.5], "900 K": [1.5, 1.5, 1.5, 1.6]}, "seebeck_mass_in_electron_masses": {"300 K": [3.2, 3.2, 3.2, 2.9], "600 K": [2.9, 2.9, 2.8, 2.5], "900 K": [2.5, 2.5, 2.5, 2.3]}, "highest_power_factor_over_relaxation_time_1e10_W_per_m_K2_s": {"300 K": 17, "600 K": 33, "900 K": 48}, "doping_at_that_power_factor_per_cm3": {"300 K": 4e+20, "600 K": 6e+20, "900 K": 9e+20}, "seebeck_coefficient_at_that_power_factor_microvolt_per_K": {"300 K": -150, "600 K": -170, "900 K": -169}, "gap_of_these_bands_eV": 1.34}, "structure": {"cell": {"a": 10.447, "b": 17.592, "c": 4.109}, "sites": [["Sr", "16b", 0.1092, 0.1886, 0], ["C", "8a", 0, 0, 0.2448], ["C", "16b", 0.1037, 0.0438, 0.2431]], "relaxed_in": "r²SCAN", "starting_structure": "a guess, made by putting other elements into another crystal's structure, and relaxing or resizing it with learned potentials"}, "ground_state": {"method": "r²SCAN", "program": "dft", "energy_above_hull_meV_per_atom": 22, "magnetic_order": "none"}, "notes_on_the_results": {"notes": ["The undoped crystal's own electrons and holes change the coefficient by 10 μV/K or more up to 10¹⁸ per cm³ at 900 K, and the second set's often at heavier doping and lower temperature too. Those values hang on the gap, and on giving electrons and holes the same relaxation time. r²SCAN usually makes a gap too narrow. HSE06 gives these bands a gap of 1.70 eV.", "The bands have a gap of 1.34 eV, against a gap of 1.35 eV without spin–orbit coupling.", "Within 0.3 eV of their bottom, the conduction bands have minima at a point near k = (0.97, 0.99, 0.36) (2 valleys) and at the zone-boundary point k = (0.5, 0.5, 0.5) (2 valleys, 0.28 eV higher). Here k is in the reciprocal axes of the conventional cell. Valleys with a barrier of under 15 meV between them count as one.", "The undoped values hang on the gap, and the coefficient above all on the assumption that electrons and holes have the same relaxation time. At 900 K the two sets disagree even in its sign, so the bands alone don't settle it. At 300 and 600 K the gap is too wide for the sums to give them.", "The remaining notes are on the crystal's structure and ground state.", "The crystal lies 22 meV per atom above another structure of this formula, one from our own calculations in space group C2/m."]}, "run_times": {"this_property": ["r²SCAN+SOC single point with band energies, 4 runs (10 atoms, 81 k-points): from 7 s (bands at 57 k-points) to 49 s (bands at 193 k-points) on 16 vCPUs, summing to 93 s.", "BoltzTraP2, band interpolation and Boltzmann transport (10 atoms, 14 bands, 262 irreducible k-points): 15 s on 4 vCPUs (AMD EPYC).", "BoltzTraP2, band interpolation and search for valleys (10 atoms, 14 bands, 262 irreducible k-points): 12 s on 4 vCPUs (AMD EPYC).", "Together these used 27 vCPU-minutes."]}}